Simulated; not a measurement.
{"fragment": "cyclo[CH2CH2CH2CH2CH]", "formula": "C5H9", "face": "Al₃Ta(110)", "about": "Part of a network of reactions for the thermal atomic layer deposition of Al3Ta on itself. The slab was cut from the crystal at rev-vdW-DF2's lattice (a = 3.846, c = 8.550 Å), and is 8.1 Å thick, with its lowest 57% of atoms held and Al outermost. In rev-vdW-DF2 it had the lowest surface energy of 23 endings of 9 low-index faces that aren't polar, each in its smallest cell, at chemical potentials midway between those of the film's equilibria with its two neighbouring solids. In rev-vdW-DF2's tests of this slab with Cl, CO and an adatom, a finer k-mesh than the energies' moved an energy of adsorption by up to 0.01 eV (0.7%), a wider cell (where the site was the same) by 0.01 eV (0.6%), and more held layers by 0.04 eV (2.3%), where the percentages are of those energies' mean size.", "method": "Plane-wave PAW DFT. rev-vdW-DF2 made the structures and vibrations, from starts that learned potentials proposed, and r²SCAN+rVV10, optB88-vdW and RPBE are single points on those structures. optB88-vdW is close kin to rev-vdW-DF2, so their agreement shows little, and RPBE has no dispersion, so it binds large fragments too weakly. A star marks what is adsorbed. Each fragment is alone in its cell on a clean face, where a film that grows is crowded and rough. Energies are electronic, with no zero-point energy unless they say so. The slab is Al66Ta18, with its lowest 48 atoms held, in a cell of 1.40 nm² by 25 Å, with a dipole correction. Its k-mesh is 2×2 shifted for structures and 3×3 for energies, which are extrapolated from a Gaussian smearing of 0.2 eV. Each energy had a search for lower electronic states. rev-vdW-DF2's also tested for a magnet, and the other methods have spin only where it found one. Free molecules and solids were relaxed in rev-vdW-DF2 too, in cells and meshes of their own, and each method has one cutoff for them and the slab. Atoms count as bonded within 1.22 times the sum of their covalent radii plus 0.1 Å, and hollows of different stacking aren't told apart. Wavenumbers are with the slab held still, so by the reduced mass the stretch of a bond to one of its atoms is too low, by up to about half where that atom is much the lighter.", "search": "The learned potential PET-MAD relaxed 112 starts, which were made by docking it at random sites. It then tried 96 changes to the lowest. Another learned potential relaxed 144 more starts. DFT relaxed 4 of the proposed structures.", "known_errors": ["Against 9 binding energies of H, O and small molecules on Ru, Rh and Ir, derived from measurements, the mean absolute error was 0.33 eV (29% of the mean size) in rev-vdW-DF2, 0.49 (43%) in r²SCAN+rVV10, 0.33 (29%) in optB88-vdW and 0.29 (25%) in RPBE. In rev-vdW-DF2, all of them were too strong. RPBE's error is mostly that of NH₃ and two alkanes, which it binds too weakly or not at all. In rev-vdW-DF2, 7 differences between them of over 0.2 eV (0.61 on average) were 25% off, and 100% had the right sign. So rev-vdW-DF2 missed our pass mark (0.2 eV and 25%, with differences under 50% off and 85% right in sign). Trends between faces are barely tested. No measured case had a halogen, a precursor or a large ligand, or was on Mo or a compound.", "A random 75 early fragments were searched again, about three times as hard and from another seed. In rev-vdW-DF2 that found a state over 0.1 eV lower (3% of a mean formation energy) in 6 of them, by at most 0.8 eV. The larger ones among them had had about 50 to 65 starts on PET-MAD, where later ones have 112."], "first_starts_that_became_something_else_on_PET-MAD": {"cyclo[CH2CH2CH2CHCH]* + H*": 2}, "formation_energy_eV": {"reaction": "5 CH4(g) → cyclo[CH2CH2CH2CH2CH]* + 5.5 H2(g)", "rev-vdW-DF2": 3.55, "r²SCAN+rVV10": 4.13, "optB88-vdW": 3.47, "RPBE": 4.93, "range": "1.46 eV, 36% of their mean size (0.66 eV without RPBE)", "signs": "agree"}, "in_rev-vdW-DF2": {"bonded": "C to 1 Al", "bonds_to_the_slab_Å": {"C1–Al(s)": [2.04]}, "own_bonds_Å": {"C1–C3": 1.54, "C3–C6": 1.54, "C6–C9": 1.55, "C1–C12": 1.54, "C9–C12": 1.54}, "bader_charge_e": -0.75, "bader_charges_e": {"C1": -0.59, "C3": 0.03, "C6": 0.02, "C9": 0.03, "C12": 0.03}, "work_function_eV": {"clean": 4.01, "with_it": 4.07}, "largest_move_of_a_slab_atom_Å": 0.31, "poses_and_their_eV_above_it_on_the_structures_mesh": [["C to 1 Al", 0.0], ["C to 1 Al", 0.02]], "structure_Å": "C1 0.00 0.00 2.34; H2 0.97 0.51 2.50; C3 -1.14 0.75 3.05; H4 -0.80 1.09 4.05; H5 -1.49 1.65 2.51; C6 -2.25 -0.31 3.22; H7 -3.01 -0.22 2.41; H8 -2.81 -0.17 4.16; C9 -1.54 -1.69 3.14; H10 -1.88 -2.24 2.25; H11 -1.77 -2.33 4.01; C12 -0.04 -1.37 3.03; H13 0.52 -2.16 2.48; H14 0.41 -1.30 4.04; Al(s) -0.20 -0.11 0.31"}, "run_times": ["a search for a fragment's poses with the learned potential PET-MAD (98 atoms): 427 s on 16 vCPUs (AMD EPYC).", "relaxations with a learned potential, and not DFT (98 atoms): 25 s on one shared H100.", "rev-vdW-DF2 relaxation of a slab, 5 runs (84 to 98 atoms): 35 to 979 s each on 16 vCPUs (AMD EPYC, Intel Xeon).", "rev-vdW-DF2 single point on a slab, with a search for lower electronic states, 3 runs (84 to 98 atoms): 18 to 481 s each on 16 vCPUs (AMD EPYC, Intel Xeon).", "r²SCAN+rVV10 single point on a slab, with a search for lower electronic states, 2 runs (84 to 98 atoms): 126 to 158 s each on 16 vCPUs (AMD EPYC).", "optB88-vdW single point on a slab, with a search for lower electronic states, 2 runs (84 to 98 atoms): 29 to 51 s each on 16 vCPUs (AMD EPYC).", "RPBE single point on a slab, with a search for lower electronic states, 2 runs (84 to 98 atoms): 28 to 46 s each on 16 vCPUs (AMD EPYC).", "rev-vdW-DF2 force constants of an adsorbate by finite differences in the DFT code, 3 runs (98 atoms): 317 to 732 s each on 16 vCPUs (AMD EPYC, Intel Xeon)."]}